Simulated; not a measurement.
{"formula": "AuSb3", "space_group": "R-3m", "property": "Bader charges", "method": {"name": "r²SCAN+rVV10, with Bader's analysis of the density", "program": "our DFT code", "known_error": "In our tests on over 100 crystals, our DFT code's and VASP's mean charges of an element differed by 0.01 e in the median, and by about 0.3 e at most, in perchlorates, where our DFT code's match a calculation with all the electrons."}, "notes": ["Sites are numbered by element in the order of the structure's list, and are given only where an element's atoms differ by 0.05 e or more.", "A Bader charge is not an oxidation state: in a salt it's usually smaller, and in an alloy it also counts how the atoms share the space.", "Our own script averages the atoms' charges, and gives any maximum of the density on a bond between two like atoms of a non-metal or metalloid to those atoms.", "Electrons between the atoms, as in an electride, count as an atom's unless the density has a maximum there.", "The values leave out spin–orbit coupling."], "values": {"mean_charges_e": {"Au": -0.58, "Sb": 0.19}, "charges_of_unlike_sites_e": {"Sb1": 0.0, "Sb2": 0.29}, "mean_basin_volumes_Å3": {"Au": 24.0, "Sb": 26.0}}, "structure": {"cell": {"a": 4.166, "c": 20.38}, "sites": [["Au", "3a", 0, 0, 0], ["Sb", "3b", 0, 0, 0.5], ["Sb", "6c", 0, 0, 0.259]], "relaxed_in": "r²SCAN+rVV10", "starting_structure": "a calculated one from the Alexandria database"}, "ground_state": {"method": "r²SCAN+rVV10", "program": "our DFT code", "energy_above_hull_meV_per_atom": 43, "magnetic_order": "none"}, "run_times": {"this_property": ["Our DFT code, r²SCAN+rVV10 single point with Bader charges (4 atoms, 2,048 k-points): 43 s on 4 vCPUs (Intel Xeon)."]}}